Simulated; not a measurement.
{"formula": "C26H32CaN2O14P2", "space_group": "P-1", "property": "band gap", "method": {"name": "HSE06, without phonons or spin–orbit coupling, but for the values that name the coupling", "program": "dft", "known_error": ""}, "notes": ["Coordinates of k are in the reciprocal axes of the conventional cell."], "structure": {"cell": {"a": 4.907, "b": 6.527, "c": 22.357, "alpha": 85.75, "beta": 83.42, "gamma": 84.72}, "sites": [["Ca", "1a", 0, 0, 0], ["C", "2i", -0.0014, 0.997, 0.2945], ["C", "2i", 0.0789, 0.282, 0.7644], ["C", "2i", 0.0532, 0.7918, 0.2803], ["C", "2i", 0.0928, 0.5285, 0.5213], ["C", "2i", 0.1681, 0.3929, 0.5692], ["C", "2i", 0.1938, 0.8743, 0.7351], ["C", "2i", 0.158, 0.0755, 0.3393], ["C", "2i", 0.2026, 0.7205, 0.5153], ["C", "2i", 0.2711, 0.1538, 0.7935], ["C", "2i", 0.3328, 0.9492, 0.7787], ["C", "2i", 0.3508, 0.4494, 0.6065], ["C", "2i", 0.381, 0.7653, 0.5553], ["C", "2i", 0.4536, 0.1862, 0.1907], ["P", "2i", 0.4395, 0.7109, 0.8843], ["O", "2i", 0.2152, 0.553, 0.8794], ["O", "2i", 0.1999, 0.3066, 0.9883], ["O", "2i", 0.1812, 0.2755, 0.3329], ["O", "2i", 0.2559, 0.8594, 0.0792], ["O", "2i", 0.2637, 0.9609, 0.3778], ["O", "2i", 0.3231, 0.8813, 0.9241], ["O", "2i", 0.3145, 0.4227, 0.0944], ["N", "2i", 0.4579, 0.6315, 0.5997], ["H", "2i", 0.0333, 0.44, 0.7766], ["H", "2i", 0.0129, 0.5956, 0.8852], ["H", "2i", 0.086, 0.2441, 0.5784], ["H", "2i", 0.2134, 0.4006, 0.9525], ["H", "2i", 0.158, 0.8336, 0.4791], ["H", "2i", 0.2597, 0.3725, 0.0221], ["H", "2i", 0.2371, 0.7158, 0.7231], ["H", "2i", 0.2007, 0.6926, 0.3038], ["H", "2i", 0.2928, 0.7104, 0.0859], ["H", "2i", 0.3753, 0.2135, 0.8279], ["H", "2i", 0.2788, 0.0988, 0.1853], ["H", "2i", 0.3222, 0.3126, 0.3619], ["H", "2i", 0.4168, 0.343, 0.6426], ["H", "2i", 0.4311, 0.92, 0.0781], ["H", "2i", 0.3745, 0.3161, 0.2177], ["H", "2i", 0.4707, 0.9121, 0.5523]], "relaxed_in": "r²SCAN+rVV10", "starting_structure": "a measured one from the Crystallography Open Database"}, "values": {"band_gap_eV": 3.58, "gap_type": "direct", "valence_top_at": "zone-boundary point k = (0.5, 0.5, 0.5)", "conduction_bottom_at": "zone-boundary point k = (0.5, 0.5, 0.5)", "least_direct_gap_eV": 3.58, "band_gap_with_spin_orbit_eV": 3.58}, "ground_state": {"method": "r²SCAN+rVV10", "program": "dft", "energy_above_hull_meV_per_atom": 151, "band_gap_eV": 2.82, "magnetic_order": "none"}, "notes_on_the_results": {"notes": ["Spin–orbit coupling doesn't change the gap in r²SCAN on this structure, and so is taken not to change HSE06's."]}, "run_times": {"this_property": ["HSE06 single point with band energies (77 atoms, 18 k-points, bands at 6 k-points): 64 s on 32 vCPUs (Intel Xeon).", "r²SCAN single point, 2 runs (77 atoms): 17 s (18 k-points) and 63 s (60 k-points) on 16 vCPUs (Intel Xeon).", "r²SCAN single point with band energies, 3 runs (77 atoms, 18 k-points): from 17 s (bands at 15 k-points) to 30 s (bands at 65 k-points) on 16 vCPUs (Intel Xeon), summing to 65 s.", "r²SCAN+SOC single point with band energies (77 atoms, 18 k-points, with a search for the band edges over many further k-points): 57 s on 16 vCPUs (Intel Xeon).", "Together these used 88 vCPU-minutes.", "Of these, the runs added for a study of the band edges with spin–orbit coupling (methods run: r²SCAN, r²SCAN+SOC) used 54 vCPU-minutes.", "A calculation may also rest on runs that weren't added for it."]}}